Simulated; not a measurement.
{"formula": "Nb2GaAl", "space_group": "P2_1/m", "property": "relaxed structure and formation energy", "method": {"name": "r²SCAN", "program": "dft", "known_error": "On alloys and other crystals with few anions or none in our tests, it missed measured formation enthalpies by 0.05 eV per atom and volumes by 1.5% on average. Its competing phases and elements may have used any of our builds. Put on one zero, their energies agreed within 0.13 meV per atom in nine of ten, but about one magnetic run in fifty ended in another state."}, "notes": ["A learned potential took the relaxation's first steps, and DFT finished it. No distortion of lower symmetry was looked for, except any that an order of spins or orbitals brings, so the crystal may be unstable against one.", "The hull is built from a list of measured and predicted phases of these elements, in the same method. Most of those were relaxed by a learned potential and then loosely by DFT, which in a few left the potential's cell as it was.", "In our tests the cohesive energies of 22 transition metals missed by 0.4 eV per atom on average, and a compound carries its elements' errors in proportion.", "The states at the Fermi level are averaged over about 0.1 eV.", "A label such as Nb1 counts that element's sites, in the structure's order.", "The formation energy is relative to bcc Nb, α-Ga and fcc Al.", "Our list of phases has no other structure of this formula, so none was compared."], "structure": {"cell": {"a": 5.305, "b": 3.791, "c": 7.008, "beta": 109.23}, "sites": [["Nb", "2e", 0.1855, 0.25, 0.4209], ["Nb", "2e", 0.1845, 0.25, 0.9216], ["Ga", "2e", 0.6554, 0.25, 0.7894], ["Al", "2e", 0.6537, 0.25, 0.2877]], "relaxed_in": "r²SCAN", "before_relaxation": {"source": "a calculated one from the Alexandria database", "space_group": "P2_1/m", "cell": {"a": 5.339, "b": 3.827, "c": 7.007, "beta": 109.06}, "sites": [["Nb", "2e", 0.1838, 0.25, 0.4212], ["Nb", "2e", 0.1836, 0.25, 0.9217], ["Ga", "2e", 0.6552, 0.25, 0.7887], ["Al", "2e", 0.654, 0.25, 0.2875]]}}, "values": {"formation_energy_eV_per_atom": -0.371, "energy_above_hull_meV_per_atom": 80, "cohesive_energy_eV_per_atom": 5.2, "band_gap_eV": 0.0, "states_at_fermi_level_per_eV_per_atom": 0.25, "unenhanced_sommerfeld_coefficient_mJ_per_K2_per_mol_of_atoms": 0.6, "density_g_per_cm3": 7.05, "volume_Å3_per_atom": 16.64, "magnetic_order": "none", "dimensions_of_bonding": 3, "is_polar": false, "nearest_neighbours_Å": {"Ga–Al": 2.45, "Nb–Ga": 2.65, "Nb–Al": 2.66}, "neighbours": {"Nb1": "4 Al (1 at 2.66, 2 at 2.71 and 1 at 2.93 Å), 3 Ga (2 at 2.70 and 1 at 2.94 Å) and 6 Nb (4 at 3.18, 1 at 3.50 and 1 at 3.51 Å)", "Nb2": "4 Ga (1 at 2.65, 2 at 2.70 and 1 at 2.94 Å), 3 Al (2 at 2.70 and 1 at 2.93 Å) and 6 Nb at 3.17 to 3.51 Å", "Ga": "2 Al at 2.45 Å and 7 Nb (1 at 2.65, 4 at 2.70 and 2 at 2.94 Å)", "Al": "2 Ga at 2.45 Å and 7 Nb at 2.66 to 2.93 Å"}, "shortest_distances_of_other_pairs_Å": {"Ga–Ga": 3.79, "Al–Al": 3.79}, "lowest_mixture_of_other_formulas": [{"formula": "Nb3Ga2", "space_group": "P4/mbm", "share_of_atoms": 0.625, "formation_energy_eV_per_atom": -0.449, "structure_is_from": "the Materials Project"}, {"formula": "NbAl3", "space_group": "I4/mmm", "share_of_atoms": 0.3, "formation_energy_eV_per_atom": -0.481, "structure_is_from": "the Materials Project"}, {"formula": "Nb2Al", "space_group": "P4_2/mnm", "share_of_atoms": 0.075, "formation_energy_eV_per_atom": -0.349, "structure_is_from": "the Materials Project"}], "energy_above_that_mixture_meV_per_atom": 80}, "notes_on_the_results": {"notes": ["No lower state came from starting with parallel spins.", "Its electrons could fill whole bands, but these overlap the next by at least 0.82 eV."]}, "run_times": {"relaxation_and_ground_state": ["The learned potential PET-MAD, first guess at the structure, which DFT may not use (8 atoms): 11 s on 4 vCPUs (AMD EPYC).", "r²SCAN single point, 4 runs (8 atoms): from 6 s (240 k-points, light settings) to 29 s (240 k-points, spin-polarised, light settings) on 4 vCPUs (AMD EPYC), summing to 74 s.", "r²SCAN single point (8 atoms, 630 k-points): 5 s on 16 vCPUs (AMD EPYC).", "r²SCAN relaxation, 2 runs (8 atoms): 10 s (280 k-points, 6 steps) and 10 s (630 k-points, 4 steps) on 16 vCPUs (Intel Xeon).", "r²SCAN single point with band energies, 2 runs (8 atoms, 336 k-points): 6 s (bands at 452 k-points) and 13 s (bands at 1,548 k-points) on 16 vCPUs (AMD EPYC).", "r²SCAN single point with band energies, 2 runs (8 atoms, 336 k-points): 8 s (bands at 30 k-points) and 9 s (bands at 24 k-points) on 4 vCPUs (AMD EPYC).", "Together these used 19 vCPU-minutes."]}}